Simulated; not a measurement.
{"formula": "IrPTe", "space_group": "Pca2_1", "property": "band gap", "method": {"name": "HSE06, without phonons or spin–orbit coupling, but for the values that name the coupling", "program": "dft", "known_error": "In our tests on nine compounds of Pd, Pt or Ir without moments, none an oxide, fluoride or chloride, HSE06 missed the measured gap by 0.3 eV on average, either way."}, "notes": ["In our tests on eight semiconductors of Ru or Ir, HSE06's gaps were 0.3 eV wider than measured on average, and r²SCAN's were the nearer in six.", "HSE06's band edges were sought on its k-mesh, at points where the ground state's bands lie at or near their edges, and where its own levels pointed to a narrower gap. So a place that symmetry doesn't fix is usually taken from those bands, and is only rough.", "The change that spin–orbit coupling makes to the gap is from HSE06 made self-consistent with it.", "Coordinates of k are in the reciprocal axes of the conventional cell."], "values": {"band_gap_eV": 1.37, "gap_type": "indirect", "valence_top_at": "near k = (0.4, 0.4, 0)", "conduction_bottom_at": "Γ", "least_direct_gap_eV": 2.09, "least_direct_gap_at": "near k = (0.29, 0.4, 0)", "band_gap_with_spin_orbit_eV": 1.3, "least_direct_gap_with_spin_orbit_eV": 1.99}, "structure": {"cell": {"a": 6.064, "b": 6.101, "c": 6.055}, "sites": [["Ir", "4a", 0.0201, 0.2228, 0], ["P", "4a", 0.122, 0.1185, 0.3703], ["Te", "4a", 0.1163, 0.6409, 0.1086]], "relaxed_in": "r²SCAN", "starting_structure": "a calculated one from the Alexandria database"}, "ground_state": {"method": "r²SCAN", "program": "dft", "energy_above_hull_meV_per_atom": 5, "band_gap_eV": 0.94, "band_gap_with_spin_orbit_eV": 0.88, "magnetic_order": "none"}, "run_times": {"this_property": ["HSE06 single point with band energies, 2 runs (12 atoms): 18 s (3×3×3 k-mesh, bands at 3 k-points) and 63 s (5×5×5 k-mesh, bands at 11 k-points) on 16 vCPUs (AMD EPYC).", "HSE06 single point (12 atoms, 5×5×5 k-mesh): 33 s on 16 vCPUs (AMD EPYC).", "HSE06+SOC single point with band energies (12 atoms, 3×3×3 k-mesh, bands at 3 k-points): 2.4 min on 16 vCPUs (AMD EPYC).", "Together these used 69 vCPU-minutes."]}}